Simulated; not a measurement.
{"series": "Ions by the loss of I from GaH₃₋ₙIₙ, in the gas", "what_changes": "the number of H ligands that I replaces, n", "about": "These values are gathered from the members' own records, and the series may have further members that aren't given here. A pair of members is compared in the methods that have both. The methods disagree on it if two put it in opposite orders, each by more than any stated margin, and it's otherwise too close to tell if one is within that margin. Signs are counted likewise. A percentage is null where the mean size is within the margin. Agreement between methods doesn't show that they're right.", "quantities": [{"quantity": "the threshold at 0 K of dissociative attachment, with the electron on what is lost, in eV", "methods_and_checks": ["A threshold is the least energy that an electron has to bring for the parts at rest, with no barrier or resonance calculated, and a negative one means that the step gives out energy. Single points in PySCF, in a triple-zeta basis with diffuse functions (quadruple zeta for CCSD(T)), on ωB97X-D3(BJ) structures, with a shared spin–orbit shift and, unless the value is vertical, zero-point energy. A member may never have been made. Each ion has the lowest form that any start reached. Other isomers weren't searched for, and may lie lower. Thresholds of attachment aren't checked against measurements."], "members": [{"member": "e⁻ + GaH2I → GaH2 + I⁻", "ωB97M-V": 0.27, "PBE0-D3(BJ)": 0.32, "r²SCAN-D4": 0.27, "B2GP-PLYP-D3(BJ)": 0.4, "CCSD(T)": 0.31}, {"member": "e⁻ + GaHI2 → GaHI + I⁻", "ωB97M-V": 0.01, "PBE0-D3(BJ)": 0.06, "r²SCAN-D4": -0.01, "B2GP-PLYP-D3(BJ)": 0.15, "CCSD(T)": 0.07}, {"member": "e⁻ + GaI3 → GaI2 + I⁻", "ωB97M-V": -0.25, "PBE0-D3(BJ)": -0.2, "r²SCAN-D4": -0.27, "B2GP-PLYP-D3(BJ)": -0.1, "CCSD(T)": -0.17}], "agreement": {"margin": 0.05, "all methods": {"on_each_member's_sign": {"agree": 2, "disagree": 0, "too_close_to_tell": 1}, "on_each_pair's_order": {"agree": 3, "disagree": 0}}, "PBE0-D3(BJ) against ωB97M-V": {"on_each_member's_sign": {"agree": 2, "disagree": 0, "too_close_to_tell": 1}, "on_each_pair's_order": {"agree": 3, "disagree": 0}, "mean_difference": 0.05, "mean_absolute_difference_as_percent_of_the_mean_size": 28.3, "mean_absolute_difference_in_changes_between_members_as_percent_of_their_mean_size": 0.0}, "r²SCAN-D4 against ωB97M-V": {"on_each_member's_sign": {"agree": 2, "disagree": 0, "too_close_to_tell": 1}, "on_each_pair's_order": {"agree": 3, "disagree": 0}, "mean_difference": -0.0133, "mean_absolute_difference_as_percent_of_the_mean_size": 7.5, "mean_absolute_difference_in_changes_between_members_as_percent_of_their_mean_size": 3.8}, "B2GP-PLYP-D3(BJ) against ωB97M-V": {"on_each_member's_sign": {"agree": 2, "disagree": 0, "too_close_to_tell": 1}, "on_each_pair's_order": {"agree": 3, "disagree": 0}, "mean_difference": 0.14, "mean_absolute_difference_as_percent_of_the_mean_size": 79.2, "mean_absolute_difference_in_changes_between_members_as_percent_of_their_mean_size": 3.8}, "CCSD(T) against ωB97M-V": {"on_each_member's_sign": {"agree": 2, "disagree": 0, "too_close_to_tell": 1}, "on_each_pair's_order": {"agree": 3, "disagree": 0}, "mean_difference": 0.06, "mean_absolute_difference_as_percent_of_the_mean_size": 34.0, "mean_absolute_difference_in_changes_between_members_as_percent_of_their_mean_size": 7.7}}}, {"quantity": "the threshold at 0 K of dissociative ionisation, in eV", "methods_and_checks": ["A threshold is the least energy that an electron has to bring for the parts at rest, with no barrier or resonance calculated, and a negative one means that the step gives out energy. Single points in PySCF, in a triple-zeta basis with diffuse functions (quadruple zeta for CCSD(T)), on ωB97X-D3(BJ) structures, with a shared spin–orbit shift and, unless the value is vertical, zero-point energy. A member may never have been made. Each ion has the lowest form that any start reached. Other isomers weren't searched for, and may lie lower. The check that follows covers only the members that are marked as within it. On 16 measured thresholds of dissociative ionisation (of halomethanes, three hydrides and three carbonyls), ωB97M-V is off by a mean of 0.25 eV (2.1%), which passes the limit of 3% that was set beforehand, as do its trends."], "members": [{"member": "e⁻ + GaH2I → GaH2⁺ + I + 2 e⁻", "ωB97M-V": 10.15, "PBE0-D3(BJ)": 10.33, "r²SCAN-D4": 10.44, "B2GP-PLYP-D3(BJ)": 10.27, "CCSD(T)": 10.25}, {"member": "e⁻ + GaHI2 → GaHI⁺ + I + 2 e⁻", "ωB97M-V": 10.12, "PBE0-D3(BJ)": 10.25, "r²SCAN-D4": 10.31, "B2GP-PLYP-D3(BJ)": 10.19, "CCSD(T)": 10.16}, {"member": "e⁻ + GaI3 → GaI2⁺ + I + 2 e⁻", "ωB97M-V": 10.1, "PBE0-D3(BJ)": 10.2, "r²SCAN-D4": 10.23, "B2GP-PLYP-D3(BJ)": 10.13, "CCSD(T)": 10.1}], "agreement": {"margin": 0.05, "all methods": {"on_each_member's_sign": {"agree": 3, "disagree": 0}, "on_each_pair's_order": {"agree": 0, "disagree": 0, "too_close_to_tell": 3}}, "PBE0-D3(BJ) against ωB97M-V": {"on_each_member's_sign": {"agree": 3, "disagree": 0}, "on_each_pair's_order": {"agree": 0, "disagree": 0, "too_close_to_tell": 3}, "mean_difference": 0.137, "mean_absolute_difference_as_percent_of_the_mean_size": 1.4, "mean_absolute_difference_in_changes_between_members_as_percent_of_their_mean_size": null}, "r²SCAN-D4 against ωB97M-V": {"on_each_member's_sign": {"agree": 3, "disagree": 0}, "on_each_pair's_order": {"agree": 0, "disagree": 0, "too_close_to_tell": 3}, "mean_difference": 0.203, "mean_absolute_difference_as_percent_of_the_mean_size": 2.0, "mean_absolute_difference_in_changes_between_members_as_percent_of_their_mean_size": null}, "B2GP-PLYP-D3(BJ) against ωB97M-V": {"on_each_member's_sign": {"agree": 3, "disagree": 0}, "on_each_pair's_order": {"agree": 0, "disagree": 0, "too_close_to_tell": 3}, "mean_difference": 0.0733, "mean_absolute_difference_as_percent_of_the_mean_size": 0.7, "mean_absolute_difference_in_changes_between_members_as_percent_of_their_mean_size": null}, "CCSD(T) against ωB97M-V": {"on_each_member's_sign": {"agree": 3, "disagree": 0}, "on_each_pair's_order": {"agree": 0, "disagree": 0, "too_close_to_tell": 3}, "mean_difference": 0.0467, "mean_absolute_difference_as_percent_of_the_mean_size": 0.5, "mean_absolute_difference_in_changes_between_members_as_percent_of_their_mean_size": null}}}, {"quantity": "the threshold at 0 K of dissociative attachment, with the electron on what remains, in eV", "methods_and_checks": ["A threshold is the least energy that an electron has to bring for the parts at rest, with no barrier or resonance calculated, and a negative one means that the step gives out energy. Single points in PySCF, in a triple-zeta basis with diffuse functions (quadruple zeta for CCSD(T)), on ωB97X-D3(BJ) structures, with a shared spin–orbit shift and, unless the value is vertical, zero-point energy. A member may never have been made. Each ion has the lowest form that any start reached. Other isomers weren't searched for, and may lie lower. Thresholds of attachment aren't checked against measurements."], "members": [{"member": "e⁻ + GaH2I → GaH2⁻ + I", "ωB97M-V": 2.01, "PBE0-D3(BJ)": 2.17, "r²SCAN-D4": 2.17, "B2GP-PLYP-D3(BJ)": 2.24, "CCSD(T)": 2.06}, {"member": "e⁻ + GaHI2 → GaHI⁻ + I", "ωB97M-V": 0.71, "PBE0-D3(BJ)": 0.93, "r²SCAN-D4": 0.94, "B2GP-PLYP-D3(BJ)": 0.96, "CCSD(T)": 0.79}, {"member": "e⁻ + GaI3 → GaI2⁻ + I", "ωB97M-V": -0.54, "PBE0-D3(BJ)": -0.3, "r²SCAN-D4": -0.29, "B2GP-PLYP-D3(BJ)": -0.27, "CCSD(T)": -0.42}], "agreement": {"margin": 0.05, "all methods": {"on_each_member's_sign": {"agree": 3, "disagree": 0}, "on_each_pair's_order": {"agree": 3, "disagree": 0}}, "PBE0-D3(BJ) against ωB97M-V": {"on_each_member's_sign": {"agree": 3, "disagree": 0}, "on_each_pair's_order": {"agree": 3, "disagree": 0}, "mean_difference": 0.207, "mean_absolute_difference_as_percent_of_the_mean_size": 19.0, "mean_absolute_difference_in_changes_between_members_as_percent_of_their_mean_size": 3.1}, "r²SCAN-D4 against ωB97M-V": {"on_each_member's_sign": {"agree": 3, "disagree": 0}, "on_each_pair's_order": {"agree": 3, "disagree": 0}, "mean_difference": 0.213, "mean_absolute_difference_as_percent_of_the_mean_size": 19.6, "mean_absolute_difference_in_changes_between_members_as_percent_of_their_mean_size": 3.5}, "B2GP-PLYP-D3(BJ) against ωB97M-V": {"on_each_member's_sign": {"agree": 3, "disagree": 0}, "on_each_pair's_order": {"agree": 3, "disagree": 0}, "mean_difference": 0.25, "mean_absolute_difference_as_percent_of_the_mean_size": 23.0, "mean_absolute_difference_in_changes_between_members_as_percent_of_their_mean_size": 1.6}, "CCSD(T) against ωB97M-V": {"on_each_member's_sign": {"agree": 3, "disagree": 0}, "on_each_pair's_order": {"agree": 3, "disagree": 0}, "mean_difference": 0.0833, "mean_absolute_difference_as_percent_of_the_mean_size": 7.7, "mean_absolute_difference_in_changes_between_members_as_percent_of_their_mean_size": 2.7}}}]}